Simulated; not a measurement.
{"formula": "FeO", "space_group": "P2_1/m", "property": "sound speeds, the Debye temperature, and rough estimates of the thermal conductivity", "method": {"name": "Christoffel's equation for sound, starting from the crystal as relaxed in PBE", "program": "dft", "in_general": "The elastic constants, from strained cells in the ground state's own method, give the speeds and the Debye temperature. Cahill's model gives the conductivity of a glass, and Slack's formula a rough one for the crystal, with no scattering calculated and the anharmonicity guessed from Poisson's ratio. In our test on 51 measured crystals, with r²SCAN's elastic constants, Slack's was typically off by a factor of 2.6, either way. The ground state's own program gives the stresses. Our own scripts fit the elastic constants to them, and apply the published formulas.", "caveats": ["The ground state's runs didn't search the filling of the open d or f shell, so a state of lower energy, perhaps with a gap, may have been missed.", "Real wüstite lacks some of its Fe. This is ideal FeO, starting from the slightly rhombohedral cell that was measured at 10 K."]}, "structure": {"cell": {"a": 3.032, "b": 2.949, "c": 4.396, "beta": 95.94}, "sites": [["Fe", "2e", 0.2018, 0.25, 0.2145], ["O", "2e", 0.2828, 0.25, 0.7257]], "relaxed_in": "PBE", "starting_structure": "a measured one from the Crystallography Open Database"}, "values": {"longitudinal_sound_speed_of_a_polycrystal_in_km/s": null, "shear_sound_speed_of_a_polycrystal_in_km/s": null, "Debye_mean_of_the_sound_speeds_in_km/s": null, "highest_sound_speed_in_any_direction_in_km/s": null, "lowest_sound_speed_in_any_direction_in_km/s": null, "acoustic_impedance_of_a_polycrystal_in_MRayl": null, "Debye_temperature_from_the_elastic_constants_in_K": null, "least_lattice_thermal_conductivity_at_300_K_by_Cahill's_model_in_W/(m_K)": null, "lattice_thermal_conductivity_at_300_K_by_Slack's_formula_in_W/(m_K)": null}, "notes_on_the_results": {"notes": ["Sound, from the elastic constants by the DFT code's PBE: not settled. A strained cell lies 1.3 meV per atom lower than it would if its stress were linear in the strain, so the stresses give no reliable elastic constants. That can happen where a strain lets an open shell's orbitals or spins settle into another state, or where the crystal is near an instability."]}, "run_times": {"this_calculation": ["PBE relaxation in a fixed cell for the elastic constants, 9 runs (8 atoms, 3,872 k-points, spin-polarised): from 46 s (3 steps) to 5.0 min (7 steps) on 16 vCPUs, summing to 25 min.", "PBE single point for the elastic constants (8 atoms, 3,872 k-points, spin-polarised): 33 s on 16 vCPUs (AMD EPYC).", "Together these used 6.9 vCPU-hours."]}}